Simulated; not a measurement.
{"formula": "LiSrTiF6", "space_group": "Cc", "property": "refractive index and optical absorption", "method": {"name": "r²SCAN+U by independent particles, moved to HSE06's gap, without excitons, local fields, phonons or spin–orbit coupling", "program": "dft", "known_error": "We have no test on magnets, and in our tests on 54 other crystals with direct gaps over 1.2 eV, it missed the refractive index measured below the gap by 3% on average."}, "notes": ["In a magnet one shift for all transitions is crude, and those within an ion's own shell, which colour many such crystals, are missing.", "The onsets share the error of HSE06's gap. In our tests on 44 magnetic insulators of 3d metals, HSE06 missed the measured gap, mostly an edge of absorption, by 0.7 eV on average, and was usually too wide.", "Coordinates of k are in the reciprocal axes of the conventional cell.", "The remaining notes are on the crystal's structure and ground state.", "In our tests on five chlorides and bromides, the gap in r²SCAN with a U was up to 1.5 eV too narrow. We have tested no fluoride, whose gap may be several eV too narrow.", "r²SCAN+U can choose the wrong magnetic order, or give one to a crystal that really has none.", "A U can give moments to a compound with one d electron that really has none, as it does the metal SrVO₃, and VO₂, whose ions really pair.", "With a U, an order of the d orbitals can distort a crystal far more than it really does."], "caution": "Some of these results are doubtful; see the notes after them.", "structure": {"cell": {"a": 5.27, "b": 9.037, "c": 10.442, "beta": 90.26}, "sites": [["Li", "4a", 0, 0.1698, 0], ["Sr", "4a", 0.0103, 0.4991, 0.2497], ["Ti", "4a", 0.0074, 0.1662, 0.4999], ["F", "4a", 0.1443, 0.0062, 0.6031], ["F", "4a", 0.1877, 0.3158, 0.6079], ["F", "4a", 0.1916, 0.3183, 0.1046], ["F", "4a", 0.3204, 0.1779, 0.394], ["F", "4a", 0.3334, 0.1874, 0.8961], ["F", "4a", 0.3714, 0.4984, 0.3939]], "relaxed_in": "r²SCAN+U (U = 1.4 eV on Ti)", "starting_structure": "a calculated one from the Materials Project"}, "values": {"refractive_index_at_long_wavelengths": 1.46, "electronic_permittivity": 2.12, "refractive_index_at_589_nm": 1.47, "birefringence_at_long_wavelengths": 0.006, "birefringence_at_589_nm": 0.006, "abbe_number": 79, "onset_of_direct_absorption_at_1_per_μm_eV": 8.1, "onset_above_band_gap_eV": 4.7, "onset_of_direct_absorption_at_10_per_μm_eV": 8.33, "direct_absorption_at_589_nm_per_μm": 0, "efficiency_of_an_ideal_solar_cell_0.5_μm_thick_by_direct_absorption_percent": 0.1}, "ground_state": {"method": "r²SCAN+U", "program": "dft", "energy_above_hull_meV_per_atom": 18, "magnetic_order": "ferromagnetic", "kind_of_order_is_decided_in_this_method": false}, "notes_on_the_results": {"notes": ["Every transition is moved up by 1.30 eV, which makes the least direct gap 3.41 eV, as in HSE06. That is also its band gap, to within 0.02 eV.", "The transition across r²SCAN+U's least direct gap, at the zone-boundary point k = (0.5, 0.5, 0), is forbidden or nearly so: its Kane energy 2|p|²/m is under 0.01 eV. No transition at that point up to 3.0 eV higher has a mean Kane energy of 1 eV.", "Direct absorption that is under 1 per μm, but can still matter in a thick piece, begins at the least direct gap of 3.41 eV.", "Some polarisation reaches 1 per μm at 7.34 eV, but from 7.43 to 8.08 eV none does, and only at 8.13 eV do they all. The first polarisation lies nearly perpendicular to the bc plane and the last at 35° from c, 50° apart. In between, the strongest absorption falls back to 0.27 per μm, at 8.04 eV.", "Up to 10 eV, the mean ε₂, smoothed by 0.1 eV, has peaks of 1.0 at 8.8 eV and 1.0 at 9.4 eV.", "A weaker band lies below the main absorption, and the onset at 1 per μm may be either's.", "The remaining notes are on the crystal's structure and ground state.", "The crystal's relaxation began in space group P-31c with 18 atoms in the primitive cell, and didn't keep that symmetry.", "The magnetic order is undecided, since the lowest states are too close to rank with confidence."]}, "run_times": {"this_property": ["HSE06 single point with band energies (18 atoms, 30 k-points, bands at 7 k-points, spin-polarised): 1.7 min on 16 vCPUs (Intel Xeon).", "r²SCAN+U single point with independent-particle optics (18 atoms, 144 k-points, 142 bands, k·p interpolation between the k-points, spin-polarised): 2.4 min on 16 vCPUs (Intel Xeon).", "r²SCAN+U single point with independent-particle optics (18 atoms, 144 k-points, 1 k-point for the optics, 46 empty bands, spin-polarised): 66 s on 16 vCPUs (AMD EPYC).", "Together these used 82 vCPU-minutes."]}}